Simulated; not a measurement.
{"formula": "K2SrOsO5", "space_group": "Immm", "property": "magnetic ordering temperature, exchange couplings and magnons", "method": {"name": "r²SCAN linear response, with a classical Monte Carlo", "program": "The DFT code and UppASD 6.0.2", "known_error": "On insulators it came within a fifth of the measured ordering temperature for 10 of 16 in our first test, but within a quarter for only 3 of 11 in a second, where it gave 0.5 to 5 times the measured one."}, "notes": ["The spins are turned slightly, with all the electrons free to relax, and the energy is mapped on E = −Σ J e·e over pairs of unit vectors, so a positive J favours parallel spins.", "The response is on a k-mesh of 108 points, with 192 empty bands and a smearing of 0.05 eV.", "Moments on 4d and 5d elements, here Os, often shrink when they're turned far, which this model leaves out. Of the insulators on which we first tested this response against measurement, only one had such spins.", "The Curie–Weiss temperature is much rougher than an ordering temperature, and can have the wrong sign where couplings compete.", "A coupling's neighbours are the number of such pairs that an atom of its first site has, on average.", "With the same couplings, quantum spins S would have mean-field and Curie–Weiss temperatures (S + 1)/S times as large as these classical ones.", "The values leave out spin–orbit coupling.", "The remaining notes are on the crystal's structure and ground state.", "The ground state's two gaps alone don't show whether spin–orbit coupling has inverted the bands.", "The magnetic orders were compared without spin–orbit coupling, which is strong on Os, and can change which is lowest.", "r²SCAN can choose the wrong magnetic order, or give one to a crystal that really has none."], "caution": "Some of these results are doubtful; see the notes after them.", "structure": {"cell": {"a": 3.82, "b": 5.685, "c": 12.626}, "sites": [["K", "4i", 0, 0, 0.2816], ["Sr", "2b", 0, 0.5, 0.5], ["Os", "2d", 0.5, 0, 0.5], ["O", "2c", 0.5, 0.5, 0], ["O", "8l", 0, 0.2587, 0.1054]], "relaxed_in": "r²SCAN", "starting_structure": "a calculated one from the Alexandria database"}, "values": {"neel_temperature_K": 71, "mean_field_temperature_K": 509, "curie_weiss_temperature_K": -470, "model_keeps_the_order": true, "magnon_bandwidth_meV": 178, "fastest_magnon_speed_km_per_s": 100, "mean_spins_with_what_they_induce_μB": {"Os": 1.52}, "chief_couplings": [{"pair": "Os–Os", "distance_Å": 3.82, "neighbours": 2, "spins": "opposed", "J_meV": -62.8}, {"pair": "Os–Os", "distance_Å": 6.85, "neighbours": 4, "spins": "parallel", "J_meV": 0.35}, {"pair": "Os–Os", "distance_Å": 7.18, "neighbours": 8, "spins": "half opposed", "J_meV": 0.05}, {"pair": "Os–Os", "distance_Å": 7.64, "neighbours": 2, "spins": "parallel", "J_meV": 1.7}]}, "ground_state": {"method": "r²SCAN", "program": "dft", "energy_above_hull_meV_per_atom": 34, "magnetic_order": "antiferromagnetic"}, "notes_on_the_results": {"notes": ["In this calculation it is an insulator, with a gap of 0.16 eV. That is judged on a k-mesh, between whose points so narrow a gap may close.", "All of one atom's couplings add up to: Os +131 meV. In such a sum each counts as positive where it favours this order. The model fades them out between 7 and 14 Å, and each sum is of the faded ones, though the chief couplings are given whole. In the model, parallel spins lie 127 meV per spin above this order, with the structure held.", "In the model this order is stable against every small turn, so no spiral, canting or other order lies lower.", "In one direction its order has next to no stiffness, since its layers or chains are hardly coupled or since couplings cancel, and a lone layer or chain of such spins never quite orders. So the Monte Carlo's figure is only an estimate: the temperature at which the order spreads across the finite sample that was simulated, or across one of its layers. Whether and where the real crystal orders would depend on its anisotropy and on quantum fluctuations, which are left out.", "The magnons are from linear spin-wave theory without anisotropy. The long waves' speed in the slowest direction couldn't be settled. The highest magnons lie above this calculation's gap of about 0.16 eV, though the theory assumes that they lie far below the electrons' own excitations. So their bandwidth may be far too high.", "The remaining notes are on the crystal's structure and ground state.", "Without a U, the gap in r²SCAN of a compound with moments on an open d shell can be several times too narrow."]}, "run_times": {"this_property": ["r²SCAN single point (18 atoms, 4×4×4 k-mesh, spin-polarised, light settings): 8 s on 16 vCPUs (Intel Xeon).", "r²SCAN single point with exchange couplings (18 atoms, 108 k-points, spin-polarised): 8.7 min on 16 vCPUs (Intel Xeon).", "UppASD, classical Heisenberg Monte Carlo temperature scan with the model's ground state and spin waves (2 spins and 80 couplings per cell, supercells of some thousands of spins): 32 s on 16 vCPUs (AMD EPYC).", "Together these used 2.5 vCPU-hours."]}}